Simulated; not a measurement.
{"series": "The ions of TiBrX, in the gas", "what_changes": "the ligand X", "about": "These values are gathered from the members' own records, and the series may have further members that aren't given here. A pair of members is compared in the methods that have both. The methods disagree on it if two put it in opposite orders, each by more than any stated margin, and it's otherwise too close to tell if one is within that margin. Signs are counted likewise. A percentage is null where the mean size is within the margin. Agreement between methods doesn't show that they're right.", "quantities": [{"quantity": "the vertical ionisation energy, in eV", "methods_and_checks": ["Single points in PySCF, in a triple-zeta basis with diffuse functions (quadruple zeta for CCSD(T)), on ωB97X-D3(BJ) structures, with a shared spin–orbit shift and, unless the value is vertical, zero-point energy. A member may never have been made. The check that follows covers only the members that are marked as within it. On 24 measured vertical ionisation energies of transition metals' compounds (d⁰ and d¹⁰ halides and oxides, metallocenes and two carbonyls), ωB97M-V is off by a mean of 0.22 eV (2.3%), which passes the limit of 5% that was set beforehand, as do its trends."], "members": [{"member": "TiCpBr (X = Cp)", "ωB97M-V": 6.94, "PBE0-D3(BJ)": 6.86, "r²SCAN-D4": 6.82, "B2GP-PLYP-D3(BJ)": 6.81, "CCSD(T)": 6.9}, {"member": "TiClBr (X = Cl)", "note": "It's within the check.", "ωB97M-V": 8.44, "PBE0-D3(BJ)": 8.34, "r²SCAN-D4": 8.21, "B2GP-PLYP-D3(BJ)": 8.35, "CCSD(T)": 8.4}, {"member": "TiBr2 (X = Br)", "note": "It's within the check.", "ωB97M-V": 8.42, "PBE0-D3(BJ)": 8.28, "r²SCAN-D4": 8.15, "B2GP-PLYP-D3(BJ)": 8.29, "CCSD(T)": 8.35}], "agreement": {"margin": 0.05, "all methods": {"on_each_member's_sign": {"agree": 3, "disagree": 0}, "on_each_pair's_order": {"agree": 2, "disagree": 0, "too_close_to_tell": 1}}, "PBE0-D3(BJ) against ωB97M-V": {"on_each_member's_sign": {"agree": 3, "disagree": 0}, "on_each_pair's_order": {"agree": 2, "disagree": 0, "too_close_to_tell": 1}, "mean_difference": -0.107, "mean_absolute_difference_as_percent_of_the_mean_size": 1.3, "mean_absolute_difference_in_changes_between_members_as_percent_of_their_mean_size": 4.0}, "r²SCAN-D4 against ωB97M-V": {"on_each_member's_sign": {"agree": 3, "disagree": 0}, "on_each_pair's_order": {"agree": 2, "disagree": 0, "too_close_to_tell": 1}, "mean_difference": -0.207, "mean_absolute_difference_as_percent_of_the_mean_size": 2.6, "mean_absolute_difference_in_changes_between_members_as_percent_of_their_mean_size": 10.0}, "B2GP-PLYP-D3(BJ) against ωB97M-V": {"on_each_member's_sign": {"agree": 3, "disagree": 0}, "on_each_pair's_order": {"agree": 2, "disagree": 0, "too_close_to_tell": 1}, "mean_difference": -0.117, "mean_absolute_difference_as_percent_of_the_mean_size": 1.5, "mean_absolute_difference_in_changes_between_members_as_percent_of_their_mean_size": 2.7}, "CCSD(T) against ωB97M-V": {"on_each_member's_sign": {"agree": 3, "disagree": 0}, "on_each_pair's_order": {"agree": 2, "disagree": 0, "too_close_to_tell": 1}, "mean_difference": -0.05, "mean_absolute_difference_as_percent_of_the_mean_size": 0.6, "mean_absolute_difference_in_changes_between_members_as_percent_of_their_mean_size": 2.0}}}, {"quantity": "the adiabatic ionisation energy, in eV", "methods_and_checks": ["Single points in PySCF, in a triple-zeta basis with diffuse functions (quadruple zeta for CCSD(T)), on ωB97X-D3(BJ) structures, with a shared spin–orbit shift and, unless the value is vertical, zero-point energy. A member may never have been made. Each ion has the lowest form that any start reached. Other isomers weren't searched for, and may lie lower. The check that follows covers only the members that are marked as within it. On 23 measured adiabatic ionisation energies of transition metals' compounds (small oxides, carbonyls, Cp compounds and three monofluorides), ωB97M-V is off by a mean of 0.22 eV (2.9%), which passes the limit of 5% that was set beforehand, as do its trends."], "members": [{"member": "TiCpBr (X = Cp)", "ωB97M-V": 6.86, "PBE0-D3(BJ)": 6.78, "r²SCAN-D4": 6.75, "B2GP-PLYP-D3(BJ)": 6.75, "CCSD(T)": 6.81}, {"member": "TiClBr (X = Cl)", "ωB97M-V": 8.12, "PBE0-D3(BJ)": 8.01, "r²SCAN-D4": 7.86, "B2GP-PLYP-D3(BJ)": 8.03, "CCSD(T)": 8.04}, {"member": "TiBr2 (X = Br)", "ωB97M-V": 8.11, "PBE0-D3(BJ)": 7.97, "r²SCAN-D4": 7.81, "B2GP-PLYP-D3(BJ)": 7.97, "CCSD(T)": 8.0}], "agreement": {"margin": 0.05, "all methods": {"on_each_member's_sign": {"agree": 3, "disagree": 0}, "on_each_pair's_order": {"agree": 2, "disagree": 0, "too_close_to_tell": 1}}, "PBE0-D3(BJ) against ωB97M-V": {"on_each_member's_sign": {"agree": 3, "disagree": 0}, "on_each_pair's_order": {"agree": 2, "disagree": 0, "too_close_to_tell": 1}, "mean_difference": -0.11, "mean_absolute_difference_as_percent_of_the_mean_size": 1.4, "mean_absolute_difference_in_changes_between_members_as_percent_of_their_mean_size": 4.8}, "r²SCAN-D4 against ωB97M-V": {"on_each_member's_sign": {"agree": 3, "disagree": 0}, "on_each_pair's_order": {"agree": 2, "disagree": 0, "too_close_to_tell": 1}, "mean_difference": -0.223, "mean_absolute_difference_as_percent_of_the_mean_size": 2.9, "mean_absolute_difference_in_changes_between_members_as_percent_of_their_mean_size": 15.1}, "B2GP-PLYP-D3(BJ) against ωB97M-V": {"on_each_member's_sign": {"agree": 3, "disagree": 0}, "on_each_pair's_order": {"agree": 2, "disagree": 0, "too_close_to_tell": 1}, "mean_difference": -0.113, "mean_absolute_difference_as_percent_of_the_mean_size": 1.5, "mean_absolute_difference_in_changes_between_members_as_percent_of_their_mean_size": 4.0}, "CCSD(T) against ωB97M-V": {"on_each_member's_sign": {"agree": 3, "disagree": 0}, "on_each_pair's_order": {"agree": 2, "disagree": 0, "too_close_to_tell": 1}, "mean_difference": -0.08, "mean_absolute_difference_as_percent_of_the_mean_size": 1.0, "mean_absolute_difference_in_changes_between_members_as_percent_of_their_mean_size": 4.8}}}, {"quantity": "the adiabatic electron affinity, in eV", "methods_and_checks": ["Single points in PySCF, in a triple-zeta basis with diffuse functions (quadruple zeta for CCSD(T)), on ωB97X-D3(BJ) structures, with a shared spin–orbit shift and, unless the value is vertical, zero-point energy. A member may never have been made. Each ion has the lowest form that any start reached. Other isomers weren't searched for, and may lie lower. The check that follows covers only the members that are marked as within it. On 36 measured adiabatic electron affinities of transition metals' compounds (mostly oxides and carbonyls, with only two halides), ωB97M-V is off by a mean of 0.20 eV (9.8%), which passes the limit of 12% that was set beforehand, as do its trends."], "members": [{"member": "TiCpBr (X = Cp)", "note": "The doublet of TiCpBr⁻ lies too close to its quartet to be sure of its spin.", "ωB97M-V": 0.54, "PBE0-D3(BJ)": 0.69, "r²SCAN-D4": 0.79, "B2GP-PLYP-D3(BJ)": 0.58, "CCSD(T)": 0.61}, {"member": "TiClBr (X = Cl)", "note": "The methods disagree on the spin of TiClBr⁻: in CCSD(T) the doublet, at the neutral's structure, is 0.15 eV below the relaxed quartet that is given, in electronic energy. The methods disagree on the spin of TiClBr⁻: the doublet is lower in ωB97M-V, by up to 0.13 eV. The relaxed TiClBr⁻ is taken as the quartet in every method. In ωB97M-V the relaxed TiClBr⁻ is 0.10 eV higher than at the neutral's structure, so it isn't that method's lowest form. Its own record has more doubts.", "ωB97M-V": 1.32, "PBE0-D3(BJ)": 1.42, "r²SCAN-D4": 1.45, "B2GP-PLYP-D3(BJ)": 1.27}, {"member": "TiBr2 (X = Br)", "note": "The methods disagree on the spin of TiBr2⁻: in CCSD(T) the doublet, at the neutral's structure, is 0.09 eV below the relaxed quartet that is given, in electronic energy. The methods disagree on the spin of TiBr2⁻: the doublet is lower in ωB97M-V, by up to 0.08 eV. The relaxed TiBr2⁻ is taken as the quartet in every method.", "ωB97M-V": 1.41, "PBE0-D3(BJ)": 1.49, "r²SCAN-D4": 1.53, "B2GP-PLYP-D3(BJ)": 1.35, "CCSD(T)": 1.31}]}, {"quantity": "the peak of the total cross section for ionisation by electrons, in Å²", "methods_and_checks": ["The binary-encounter-Bethe (BEB) model, on PySCF's Hartree–Fock orbitals with its threshold moved to DFT's ionisation energy, or on G₀W₀'s levels from ωB97X-D3(BJ). Both have core potentials beyond Ne. On 1 measured peak cross section of a transition metal's compound, BEB on Hartree–Fock's levels is off by 0.30 Å² (2.0%), but that is too few to judge."], "members": [{"member": "TiCpBr (X = Cp)", "BEB on Hartree–Fock's levels": 18.2, "BEB on G₀W₀'s levels": 20.3}, {"member": "TiClBr (X = Cl)", "BEB on Hartree–Fock's levels": 10.7, "BEB on G₀W₀'s levels": 11.8}, {"member": "TiBr2 (X = Br)", "BEB on Hartree–Fock's levels": 11.6, "BEB on G₀W₀'s levels": 12.7}], "agreement": {"BEB on G₀W₀'s levels against BEB on Hartree–Fock's levels": {"on_each_member's_sign": {"agree": 3, "disagree": 0}, "on_each_pair's_order": {"agree": 3, "disagree": 0}, "mean_difference": 1.43, "mean_absolute_difference_as_percent_of_the_mean_size": 10.6, "mean_absolute_difference_in_changes_between_members_as_percent_of_their_mean_size": 13.3}}}, {"quantity": "the mean static electronic polarisability, in Å³", "methods_and_checks": ["ωB97M-V without its VV10 term, in PySCF, with all electrons in x2c-TZVPPall and diffuse functions. The polarisability is the electronic part alone, from the dipole in small static fields. The check that follows covers only the members that are marked as within it. On 16 measured polarisabilities (of hydrides, halides, three metallocenes and OsO4), ωB97M-V is off by a mean of 0.31 Å³ (3.6%), which passes the limit of 6% that was set beforehand, as do its trends."], "members": [{"member": "TiCpBr (X = Cp)", "ωB97M-V": 15.8}, {"member": "TiClBr (X = Cl)", "ωB97M-V": 10.8}, {"member": "TiBr2 (X = Br)", "ωB97M-V": 12.0}]}]}